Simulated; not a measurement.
{"formula": "MnRh2Ir8", "space_group": "C2/m", "property": "Bader charges", "method": {"name": "r²SCAN, with Bader's analysis of the density", "program": "our DFT code", "known_error": "In our tests on over 100 crystals, our DFT code's and VASP's mean charges of an element differed by 0.01 e in the median, and by about 0.3 e at most, in perchlorates, where our DFT code's match a calculation with all the electrons."}, "notes": ["Sites are numbered by element in the order of the structure's list, and are given only where an element's atoms differ by 0.05 e or more.", "A Bader charge is not an oxidation state: in a salt it's usually smaller, and in an alloy it also counts how the atoms share the space.", "Our own script averages the atoms' charges, and gives any maximum of the density on a bond between two like atoms of a non-metal or metalloid to those atoms.", "Electrons between the atoms, as in an electride, count as an atom's unless the density has a maximum there.", "The values leave out spin–orbit coupling.", "The remaining notes are on the crystal's structure and ground state.", "r²SCAN can give a metal moments that are too large, or that the real one lacks, and can choose the wrong order."], "caution": "The crystal's structure or ground state is in some doubt; see the notes after the results.", "values": {"mean_charges_e": {"Mn": 1.0, "Rh": 0.11, "Ir": -0.15}, "charges_of_unlike_sites_e": {"Ir1": -0.11, "Ir2": -0.13, "Ir3": -0.19, "Ir4": -0.17}, "mean_basin_volumes_Å3": {"Mn": 9.0, "Rh": 12.9, "Ir": 14.9}}, "structure": {"cell": {"a": 13.796, "b": 3.824, "c": 6.058, "beta": 105.28}, "sites": [["Mn", "2a", 0, 0, 0], ["Rh", "4i", 0.2725, 0, 0.3616], ["Ir", "4i", 0.0905, 0, 0.4553], ["Ir", "4i", 0.1815, 0, 0.9078], ["Ir", "4i", 0.3646, 0, 0.8191], ["Ir", "4i", 0.4553, 0, 0.2716]], "relaxed_in": "r²SCAN", "starting_structure": "a calculated one from the Alexandria database"}, "ground_state": {"method": "r²SCAN", "program": "our DFT code", "energy_above_hull_meV_per_atom": 19, "magnetic_order": "ferromagnetic", "kind_of_order_is_decided_in_this_method": false}, "notes_on_the_results": {"notes": ["The remaining notes are on the crystal's structure and ground state.", "The magnetic order is undecided, since the lowest states are too close to rank with confidence."]}, "run_times": {"this_property": ["Our DFT code, r²SCAN single point with Bader charges (11 atoms, 588 k-points, spin-polarised): 90 s on 16 vCPUs (AMD EPYC)."]}}